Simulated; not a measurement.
{"formula": "Nd2Fe15Co2", "space_group": "R-3m", "property": "orbital make-up of the electronic states", "method": {"name": "r²SCAN, with Löwdin's projections of the states", "program": "our DFT code", "known_error": "In our tests on 61 crystals, our DFT code and VASP agreed within 0.05 eV on a centre and 1 point on a share nine times in ten, but another choice of orbitals often changes a share by 10 to 60% of itself, and typically moves a centre by 0.1 eV, or by 0.3 for an early metal's d and 0.7 for a metal's p."}, "notes": ["Our DFT code projects the states on free atoms' orbitals, made orthogonal by Löwdin's method, and our own script averages over energy, so counts and shares are approximate.", "A shell's centre is the mean energy of the middle 80% of its filled states, over all its element's atoms, and its marks are the means around their 10% and 90% points. Its count includes its share of the bonds, so a formally empty shell has one too.", "Energies are from the Fermi level, and states are counted down to −12 eV, or −17 for Nd 5d. A shell may have gaps between its marks, so its centre is a mean and needn't be a level. Weight in a distant band can pull a mark far out, and the centre too.", "Densities of states are of both spins, and are converged to about 5%, except beside narrow peaks and in dips. Those at the Fermi level are averaged over about 0.1 eV, so beside a steep edge they take in its tail.", "The rest of the states lies in shells that aren't named, such as most elements' outer s, or in no orbital, as between the atoms. Most metals' empty p shells aren't projected on, so their neighbours' counts and shares take in part of that weight.", "The d shell of Nd is wide enough to take in part of the neighbours' states, so its weight in the filled states and at the Fermi level can be too high.", "The remaining notes are on the crystal's structure and ground state.", "Nd is calculated as trivalent, with its 4f electrons held in the core, so their moment and levels are left out. Its PAW file is pslibrary's, regenerated with an added f projector that was set by agreement with VASP.", "r²SCAN puts the magnetic metals Cr, Fe and Co too low in energy beside many of their compounds, so one that has been made can seem unstable, most of all where that element is among its competing phases.", "r²SCAN can give a metal moments that are too large, or that the real one lacks, and can choose the wrong order."], "structure": {"cell": {"a": 8.582, "c": 12.562}, "sites": [["Nd", "6c", 0, 0, 0.3401], ["Fe", "9d", 0.5, 0, 0.5], ["Fe", "18f", 0.2916, 0, 0], ["Fe", "18h", 0.1637, 0.8363, 0.1749], ["Co", "6c", 0, 0, 0.0925]], "relaxed_in": "r²SCAN", "starting_structure": "a calculated one from the Materials Project"}, "values": {"filled_shells": {"Nd 5d": {"electrons_per_atom": 2.6, "centre_eV": -2.35, "lower_mark_eV": -4.8, "upper_mark_eV": -0.5}, "Fe 3d": {"electrons_per_atom": 6.7, "centre_eV": -2.58, "lower_mark_eV": -4.5, "upper_mark_eV": -0.9}, "Co 3d": {"electrons_per_atom": 7.7, "centre_eV": -2.69, "lower_mark_eV": -4.6, "upper_mark_eV": -1.1}}, "states_at_the_fermi_level_per_eV_per_atom": 0.64, "mean_states_per_eV_per_atom_in_ranges_from_the_fermi_level": {"−1.5 to 0 eV": 1.15, "−0.3 to 0 eV": 0.68, "0 to 0.3 eV": 0.64, "0 to 1.5 eV": 0.81}, "shares_at_the_fermi_level_percent": {"Fe 3d": 65, "Nd 5d": 7, "Co 3d": 6, "the rest": 22}, "states_at_the_fermi_level_per_eV_per_atom_of_its_element": {"Nd 5d": 0.43, "Fe 3d": 0.52, "Co 3d": 0.39}}, "ground_state": {"method": "r²SCAN", "program": "our DFT code", "energy_above_hull_meV_per_atom": 110, "magnetic_order_without_4f_moments": "ferromagnetic"}, "notes_on_the_results": {"notes": ["Within 1.5 eV of the Fermi level the density of states, per eV and atom and averaged over about 0.1 eV, is highest (1.96) at the lower end of that range. Within 1.5 eV of the Fermi level it is lowest (0.60) at +0.10 eV."]}, "run_times": {"this_property": ["Our DFT code, r²SCAN single point with density of states (19 atoms, 6×6×6 k-mesh, 11×11×11 k-mesh for the density of states, spin-polarised): 2.1 min on 16 vCPUs (AMD EPYC)."]}}